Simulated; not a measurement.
{"series": "Guests in TiSi, on the Si site", "what_changes": "the guest", "about": "These values are gathered from the members' own records, and the series may have further members that aren't given here. A pair of members is compared in the methods that have both. The methods disagree on it if two put it in opposite orders, each by more than any stated margin, and it's otherwise too close to tell if one is within that margin. Signs are counted likewise. A percentage is null where the mean size is within the margin. Agreement between methods doesn't show that they're right.", "quantities": [{"quantity": "the solution energy from the guest's element, with the replaced atom going to its own pure element, in eV", "methods_and_checks": ["Calculated in the DFT code at 0 K, at r²SCAN's structures, which began from a learned potential's search. The other methods are single points. These solution energies haven't been checked against measurements."], "members": [{"member": "Li", "r²SCAN": 2.19, "PBEsol": 2.31, "RPBE": 1.98, "optB86b-vdW": 2.13}, {"member": "Be", "r²SCAN": 0.77, "PBEsol": 0.96, "RPBE": 0.69, "optB86b-vdW": 0.79}, {"member": "Mg", "r²SCAN": 2.72, "PBEsol": 2.84, "RPBE": 2.54, "optB86b-vdW": 2.62}, {"member": "Al", "r²SCAN": 0.88, "PBEsol": 1.08, "RPBE": 0.83, "optB86b-vdW": 0.89}, {"member": "K", "r²SCAN": 6.85, "PBEsol": 6.81, "RPBE": 6.89, "optB86b-vdW": 6.5}, {"member": "Ca", "r²SCAN": 5.11, "PBEsol": 5.04, "RPBE": 4.96, "optB86b-vdW": 4.76}, {"member": "Sc", "r²SCAN": 3.55, "PBEsol": 3.52, "RPBE": 3.33, "optB86b-vdW": 3.31}, {"member": "V", "r²SCAN": 2.55, "PBEsol": 2.72, "RPBE": 2.41, "optB86b-vdW": 2.52}, {"member": "Cr", "r²SCAN": 2.73, "PBEsol": 2.6, "RPBE": 2.31, "optB86b-vdW": 2.39}, {"member": "Mn", "r²SCAN": 2.03, "PBEsol": 2.12, "RPBE": 1.8, "optB86b-vdW": 1.91}, {"member": "Fe", "r²SCAN": 1.79, "PBEsol": 1.67, "RPBE": 1.45, "optB86b-vdW": 1.5}, {"member": "Co", "r²SCAN": 1.32, "PBEsol": 1.26, "RPBE": 1.03, "optB86b-vdW": 1.09}, {"member": "Ni", "r²SCAN": 0.88, "PBEsol": 0.98, "RPBE": 0.72, "optB86b-vdW": 0.82}, {"member": "Cu", "r²SCAN": 1.28, "PBEsol": 1.42, "RPBE": 1.19, "optB86b-vdW": 1.28}, {"member": "Zn", "r²SCAN": 1.11, "PBEsol": 1.26, "RPBE": 1.11, "optB86b-vdW": 1.13}, {"member": "Ga", "r²SCAN": 0.53, "PBEsol": 0.66, "RPBE": 0.61, "optB86b-vdW": 0.58}, {"member": "Ge", "r²SCAN": 0.4, "PBEsol": 0.4, "RPBE": 0.45, "optB86b-vdW": 0.36}, {"member": "Y", "r²SCAN": 4.75, "PBEsol": 4.6, "RPBE": 4.5, "optB86b-vdW": 4.4}, {"member": "Zr", "r²SCAN": 3.81, "PBEsol": 3.74, "RPBE": 3.55, "optB86b-vdW": 3.56}, {"member": "Nb", "r²SCAN": 3.36, "PBEsol": 3.4, "RPBE": 3.11, "optB86b-vdW": 3.21}, {"member": "Mo", "r²SCAN": 2.96, "PBEsol": 3.03, "RPBE": 2.72, "optB86b-vdW": 2.83}, {"member": "Ru", "r²SCAN": 1.56, "PBEsol": 1.82, "RPBE": 1.45, "optB86b-vdW": 1.6}, {"member": "Rh", "r²SCAN": 0.94, "PBEsol": 1.19, "RPBE": 0.84, "optB86b-vdW": 0.99}, {"member": "Pd", "r²SCAN": 1.19, "PBEsol": 1.29, "RPBE": 1.04, "optB86b-vdW": 1.15}, {"member": "Ag", "r²SCAN": 2.58, "PBEsol": 2.54, "RPBE": 2.39, "optB86b-vdW": 2.42}, {"member": "Cd", "r²SCAN": 2.68, "PBEsol": 2.69, "RPBE": 2.62, "optB86b-vdW": 2.56}, {"member": "In", "r²SCAN": 2.28, "PBEsol": 2.38, "RPBE": 2.36, "optB86b-vdW": 2.28}, {"member": "Sn", "r²SCAN": 1.93, "PBEsol": 2.0, "RPBE": 1.95, "optB86b-vdW": 1.91}, {"member": "Sb", "r²SCAN": 1.96, "PBEsol": 1.92, "RPBE": 1.95, "optB86b-vdW": 1.88}, {"member": "La", "r²SCAN": 5.18, "PBEsol": 4.94, "RPBE": 4.94, "optB86b-vdW": 4.81}, {"member": "Hf", "r²SCAN": 3.89, "PBEsol": 3.83, "RPBE": 3.65, "optB86b-vdW": 3.65}, {"member": "Ta", "r²SCAN": 3.53, "PBEsol": 3.56, "RPBE": 3.28, "optB86b-vdW": 3.36}, {"member": "W", "r²SCAN": 3.34, "PBEsol": 3.4, "RPBE": 3.1, "optB86b-vdW": 3.18}, {"member": "Re", "r²SCAN": 2.41, "PBEsol": 2.65, "RPBE": 2.3, "optB86b-vdW": 2.4}, {"member": "Os", "r²SCAN": 1.71, "PBEsol": 2.03, "RPBE": 1.63, "optB86b-vdW": 1.76}, {"member": "Ir", "r²SCAN": 0.69, "PBEsol": 1.06, "RPBE": 0.66, "optB86b-vdW": 0.81}, {"member": "Pt", "r²SCAN": 0.38, "PBEsol": 0.67, "RPBE": 0.34, "optB86b-vdW": 0.48}, {"member": "Au", "r²SCAN": 1.53, "PBEsol": 1.62, "RPBE": 1.43, "optB86b-vdW": 1.5}, {"member": "Bi", "r²SCAN": 3.44, "PBEsol": 3.32, "RPBE": 3.37, "optB86b-vdW": 3.25}], "agreement": {"margin": 0.05, "all methods": {"on_each_member's_sign": {"agree": 39, "disagree": 0}, "on_each_pair's_order": {"agree": 696, "disagree": 20, "too_close_to_tell": 25}}, "PBEsol against r²SCAN": {"on_each_member's_sign": {"agree": 39, "disagree": 0}, "on_each_pair's_order": {"agree": 709, "disagree": 10, "too_close_to_tell": 22}, "mean_difference": 0.0651, "mean_absolute_difference_as_percent_of_the_mean_size": 5.3, "mean_absolute_difference_in_changes_between_members_as_percent_of_their_mean_size": 9.8}, "RPBE against r²SCAN": {"on_each_member's_sign": {"agree": 39, "disagree": 0}, "on_each_pair's_order": {"agree": 706, "disagree": 9, "too_close_to_tell": 26}, "mean_difference": -0.136, "mean_absolute_difference_as_percent_of_the_mean_size": 6.3, "mean_absolute_difference_in_changes_between_members_as_percent_of_their_mean_size": 8.3}, "optB86b-vdW against r²SCAN": {"on_each_member's_sign": {"agree": 39, "disagree": 0}, "on_each_pair's_order": {"agree": 712, "disagree": 4, "too_close_to_tell": 25}, "mean_difference": -0.108, "mean_absolute_difference_as_percent_of_the_mean_size": 5.5, "mean_absolute_difference_in_changes_between_members_as_percent_of_their_mean_size": 9.6}}}, {"quantity": "the migration barrier of the guest and a vacancy as a pair, along the easiest direction, in eV", "methods_and_checks": ["Calculated in the DFT code at 0 K, at r²SCAN's structures, which began from a learned potential's search. The other methods are single points. In compounds, activation energies were on average 51% off the measured ones, and 9 of 10 were too high. That misses our mark for the values."], "members": [{"member": "Li", "r²SCAN": 2.47, "PBEsol": 2.38, "RPBE": 2.33, "optB86b-vdW": 2.31}, {"member": "Be", "r²SCAN": 2.83, "PBEsol": 2.71, "RPBE": 2.56, "optB86b-vdW": 2.61}, {"member": "Mg", "note": "A host atom's hop limits the path, and atoms can take wrong sites well under its top. Cycles with two host atoms on wrong sites weren't tried, so the barrier is an upper bound. Its own record lists a doubt.", "r²SCAN": 2.94, "PBEsol": 2.89, "RPBE": 2.76, "optB86b-vdW": 2.8}, {"member": "Al", "r²SCAN": 3.07, "PBEsol": 2.9, "RPBE": 2.78, "optB86b-vdW": 2.82}, {"member": "Si (the host's own)", "r²SCAN": 2.91, "PBEsol": 2.8, "RPBE": 2.64, "optB86b-vdW": 2.7}, {"member": "K", "note": "A host atom's hop limits the path, and atoms can take wrong sites well under its top. Cycles with two host atoms on wrong sites weren't tried, so the barrier is an upper bound. Its own record lists a doubt.", "r²SCAN": 2.38, "PBEsol": 2.28, "RPBE": 2.21, "optB86b-vdW": 2.34}, {"member": "Ca", "note": "Its own record lists a doubt.", "r²SCAN": 2.9, "PBEsol": 2.85, "RPBE": 2.8, "optB86b-vdW": 2.88}, {"member": "Co", "r²SCAN": 2.91, "PBEsol": 2.79, "RPBE": 2.65, "optB86b-vdW": 2.68}, {"member": "Ni", "note": "A host atom's hop limits the path, and atoms can take wrong sites well under its top. Cycles with two host atoms on wrong sites weren't tried, so the barrier is an upper bound. Its own record lists a doubt.", "r²SCAN": 2.89, "PBEsol": 2.78, "RPBE": 2.64, "optB86b-vdW": 2.67}, {"member": "Cu", "note": "A host atom's hop limits the path, and atoms can take wrong sites well under its top. Cycles with two host atoms on wrong sites weren't tried, so the barrier is an upper bound. Its own record lists a doubt.", "r²SCAN": 2.97, "PBEsol": 2.86, "RPBE": 2.73, "optB86b-vdW": 2.77}, {"member": "Zn", "r²SCAN": 3.01, "PBEsol": 2.91, "RPBE": 2.74, "optB86b-vdW": 2.82}, {"member": "Ga", "r²SCAN": 2.98, "PBEsol": 2.88, "RPBE": 2.71, "optB86b-vdW": 2.78}, {"member": "Ge", "r²SCAN": 3.22, "PBEsol": 3.08, "RPBE": 2.92, "optB86b-vdW": 2.98}, {"member": "Rh", "note": "A host atom's hop limits the path, and atoms can take wrong sites well under its top. Cycles with two host atoms on wrong sites weren't tried, so the barrier is an upper bound. Its own record lists a doubt.", "r²SCAN": 2.25, "PBEsol": 2.13, "RPBE": 2.1, "optB86b-vdW": 2.14}, {"member": "Ag", "note": "A host atom's hop limits the path, and atoms can take wrong sites well under its top. Cycles with two host atoms on wrong sites weren't tried, so the barrier is an upper bound. Its own record lists a doubt.", "r²SCAN": 3.05, "PBEsol": 2.89, "RPBE": 2.79, "optB86b-vdW": 2.84}, {"member": "Cd", "note": "A host atom's hop limits the path, and atoms can take wrong sites well under its top. Cycles with two host atoms on wrong sites weren't tried, so the barrier is an upper bound. Its own record lists a doubt.", "r²SCAN": 3.17, "PBEsol": 3.1, "RPBE": 2.94, "optB86b-vdW": 2.97}, {"member": "In", "r²SCAN": 3.36, "PBEsol": 3.25, "RPBE": 3.08, "optB86b-vdW": 3.13}, {"member": "Sn", "r²SCAN": 3.67, "PBEsol": 3.52, "RPBE": 3.34, "optB86b-vdW": 3.4}, {"member": "Sb", "r²SCAN": 3.94, "PBEsol": 3.98, "RPBE": 3.61, "optB86b-vdW": 3.81}, {"member": "La", "note": "Its own record lists a doubt.", "r²SCAN": 3.02, "PBEsol": 2.97, "RPBE": 2.86, "optB86b-vdW": 2.97}, {"member": "Ir", "note": "A host atom's hop limits the path, and atoms can take wrong sites well under its top. Cycles with two host atoms on wrong sites weren't tried, so the barrier is an upper bound. Its own record lists a doubt.", "r²SCAN": 3.02, "PBEsol": 2.76, "RPBE": 2.78, "optB86b-vdW": 2.79}, {"member": "Pt", "note": "A host atom's hop limits the path, and atoms can take wrong sites well under its top. Cycles with two host atoms on wrong sites weren't tried, so the barrier is an upper bound. Its own record lists a doubt.", "r²SCAN": 3.22, "PBEsol": 3.08, "RPBE": 2.93, "optB86b-vdW": 2.97}, {"member": "Au", "r²SCAN": 3.17, "PBEsol": 3.05, "RPBE": 2.87, "optB86b-vdW": 2.92}, {"member": "Bi", "note": "A host atom's hop limits the path, and atoms can take wrong sites well under its top. Cycles with two host atoms on wrong sites weren't tried, so the barrier is an upper bound. Its own record lists a doubt.", "r²SCAN": 3.79, "PBEsol": 3.82, "RPBE": 3.47, "optB86b-vdW": 3.66}], "agreement": {"margin": 0.05, "all methods": {"on_each_member's_sign": {"agree": 24, "disagree": 0}, "on_each_pair's_order": {"agree": 217, "disagree": 7, "too_close_to_tell": 52}}, "PBEsol against r²SCAN": {"on_each_member's_sign": {"agree": 24, "disagree": 0}, "on_each_pair's_order": {"agree": 224, "disagree": 2, "too_close_to_tell": 50}, "mean_difference": -0.103, "mean_absolute_difference_as_percent_of_the_mean_size": 3.6, "mean_absolute_difference_in_changes_between_members_as_percent_of_their_mean_size": 15.4}, "RPBE against r²SCAN": {"on_each_member's_sign": {"agree": 24, "disagree": 0}, "on_each_pair's_order": {"agree": 229, "disagree": 3, "too_close_to_tell": 44}, "mean_difference": -0.246, "mean_absolute_difference_as_percent_of_the_mean_size": 8.1, "mean_absolute_difference_in_changes_between_members_as_percent_of_their_mean_size": 16.9}, "optB86b-vdW against r²SCAN": {"on_each_member's_sign": {"agree": 24, "disagree": 0}, "on_each_pair's_order": {"agree": 223, "disagree": 5, "too_close_to_tell": 48}, "mean_difference": -0.183, "mean_absolute_difference_as_percent_of_the_mean_size": 6.0, "mean_absolute_difference_in_changes_between_members_as_percent_of_their_mean_size": 18.3}}}, {"quantity": "the activation energy at a fixed concentration of vacancies, in eV", "methods_and_checks": ["Calculated in the DFT code at 0 K, at r²SCAN's structures, which began from a learned potential's search. The other methods are single points. In compounds, activation energies were on average 51% off the measured ones, and 9 of 10 were too high. That misses our mark for the values."], "members": [{"member": "Li", "r²SCAN": 2.5, "PBEsol": 2.42, "RPBE": 2.36, "optB86b-vdW": 2.34}, {"member": "Be", "r²SCAN": 2.9, "PBEsol": 2.79, "RPBE": 2.64, "optB86b-vdW": 2.68}, {"member": "Mg", "note": "A host atom's hop limits the path, and atoms can take wrong sites well under its top. Cycles with two host atoms on wrong sites weren't tried, so the barrier is an upper bound. Its own record lists a doubt.", "r²SCAN": 2.9, "PBEsol": 2.83, "RPBE": 2.7, "optB86b-vdW": 2.74}, {"member": "Al", "r²SCAN": 3.09, "PBEsol": 2.92, "RPBE": 2.79, "optB86b-vdW": 2.83}, {"member": "K", "note": "A host atom's hop limits the path, and atoms can take wrong sites well under its top. Cycles with two host atoms on wrong sites weren't tried, so the barrier is an upper bound. Its own record lists a doubt.", "r²SCAN": 0.75, "PBEsol": 0.75, "RPBE": 0.64, "optB86b-vdW": 0.72}, {"member": "Ca", "note": "Its own record lists a doubt.", "r²SCAN": 1.11, "PBEsol": 1.14, "RPBE": 1.12, "optB86b-vdW": 1.13}, {"member": "Co", "r²SCAN": 2.63, "PBEsol": 2.47, "RPBE": 2.37, "optB86b-vdW": 2.38}, {"member": "Ni", "note": "A host atom's hop limits the path, and atoms can take wrong sites well under its top. Cycles with two host atoms on wrong sites weren't tried, so the barrier is an upper bound. Its own record lists a doubt.", "r²SCAN": 2.77, "PBEsol": 2.67, "RPBE": 2.56, "optB86b-vdW": 2.57}, {"member": "Cu", "note": "A host atom's hop limits the path, and atoms can take wrong sites well under its top. Cycles with two host atoms on wrong sites weren't tried, so the barrier is an upper bound. Its own record lists a doubt.", "r²SCAN": 3.0, "PBEsol": 2.9, "RPBE": 2.77, "optB86b-vdW": 2.8}, {"member": "Zn", "r²SCAN": 3.05, "PBEsol": 2.96, "RPBE": 2.78, "optB86b-vdW": 2.85}, {"member": "Ga", "r²SCAN": 3.0, "PBEsol": 2.91, "RPBE": 2.74, "optB86b-vdW": 2.81}, {"member": "Ge", "r²SCAN": 2.96, "PBEsol": 2.84, "RPBE": 2.68, "optB86b-vdW": 2.74}, {"member": "Rh", "note": "A host atom's hop limits the path, and atoms can take wrong sites well under its top. Cycles with two host atoms on wrong sites weren't tried, so the barrier is an upper bound. Its own record lists a doubt.", "r²SCAN": 1.93, "PBEsol": 1.82, "RPBE": 1.83, "optB86b-vdW": 1.84}, {"member": "Ag", "note": "A host atom's hop limits the path, and atoms can take wrong sites well under its top. Cycles with two host atoms on wrong sites weren't tried, so the barrier is an upper bound. Its own record lists a doubt.", "r²SCAN": 3.01, "PBEsol": 2.86, "RPBE": 2.75, "optB86b-vdW": 2.8}, {"member": "Cd", "note": "A host atom's hop limits the path, and atoms can take wrong sites well under its top. Cycles with two host atoms on wrong sites weren't tried, so the barrier is an upper bound. Its own record lists a doubt.", "r²SCAN": 3.04, "PBEsol": 2.95, "RPBE": 2.78, "optB86b-vdW": 2.84}, {"member": "In", "r²SCAN": 3.06, "PBEsol": 2.96, "RPBE": 2.78, "optB86b-vdW": 2.85}, {"member": "Sn", "r²SCAN": 3.04, "PBEsol": 2.92, "RPBE": 2.75, "optB86b-vdW": 2.82}, {"member": "Sb", "r²SCAN": 2.85, "PBEsol": 2.94, "RPBE": 2.59, "optB86b-vdW": 2.79}, {"member": "La", "note": "Its own record lists a doubt.", "r²SCAN": 0.76, "PBEsol": 0.9, "RPBE": 0.76, "optB86b-vdW": 0.8}, {"member": "Ir", "note": "A host atom's hop limits the path, and atoms can take wrong sites well under its top. Cycles with two host atoms on wrong sites weren't tried, so the barrier is an upper bound. Its own record lists a doubt.", "r²SCAN": 2.56, "PBEsol": 2.31, "RPBE": 2.38, "optB86b-vdW": 2.37}, {"member": "Pt", "note": "A host atom's hop limits the path, and atoms can take wrong sites well under its top. Cycles with two host atoms on wrong sites weren't tried, so the barrier is an upper bound. Its own record lists a doubt.", "r²SCAN": 2.91, "PBEsol": 2.8, "RPBE": 2.69, "optB86b-vdW": 2.71}, {"member": "Au", "r²SCAN": 3.03, "PBEsol": 2.94, "RPBE": 2.77, "optB86b-vdW": 2.83}, {"member": "Bi", "note": "A host atom's hop limits the path, and atoms can take wrong sites well under its top. Cycles with two host atoms on wrong sites weren't tried, so the barrier is an upper bound. Its own record lists a doubt.", "r²SCAN": 2.44, "PBEsol": 2.54, "RPBE": 2.21, "optB86b-vdW": 2.4}], "agreement": {"margin": 0.05, "all methods": {"on_each_member's_sign": {"agree": 23, "disagree": 0}, "on_each_pair's_order": {"agree": 183, "disagree": 8, "too_close_to_tell": 62}}, "PBEsol against r²SCAN": {"on_each_member's_sign": {"agree": 23, "disagree": 0}, "on_each_pair's_order": {"agree": 190, "disagree": 7, "too_close_to_tell": 56}, "mean_difference": -0.0761, "mean_absolute_difference_as_percent_of_the_mean_size": 4.2, "mean_absolute_difference_in_changes_between_members_as_percent_of_their_mean_size": 13.9}, "RPBE against r²SCAN": {"on_each_member's_sign": {"agree": 23, "disagree": 0}, "on_each_pair's_order": {"agree": 197, "disagree": 0, "too_close_to_tell": 56}, "mean_difference": -0.211, "mean_absolute_difference_as_percent_of_the_mean_size": 8.2, "mean_absolute_difference_in_changes_between_members_as_percent_of_their_mean_size": 13.1}, "optB86b-vdW against r²SCAN": {"on_each_member's_sign": {"agree": 23, "disagree": 0}, "on_each_pair's_order": {"agree": 191, "disagree": 2, "too_close_to_tell": 60}, "mean_difference": -0.159, "mean_absolute_difference_as_percent_of_the_mean_size": 6.4, "mean_absolute_difference_in_changes_between_members_as_percent_of_their_mean_size": 13.1}}}, {"quantity": "the binding energy of the lowest pair of the guest and a vacancy, positive where they attract, in eV", "methods_and_checks": ["Calculated in the DFT code at 0 K, at r²SCAN's structures, which began from a learned potential's search. The other methods are single points. In compounds, activation energies were on average 51% off the measured ones, and 9 of 10 were too high. That misses our mark for the values."], "members": [{"member": "Li", "r²SCAN": -0.03, "PBEsol": -0.04, "RPBE": -0.03, "optB86b-vdW": -0.03}, {"member": "Be", "r²SCAN": -0.06, "PBEsol": -0.08, "RPBE": -0.07, "optB86b-vdW": -0.07}, {"member": "Mg", "note": "A host atom's hop limits the path, and atoms can take wrong sites well under its top. Cycles with two host atoms on wrong sites weren't tried, so the barrier is an upper bound. Its own record lists a doubt.", "r²SCAN": 0.05, "PBEsol": 0.06, "RPBE": 0.06, "optB86b-vdW": 0.06}, {"member": "Al", "r²SCAN": -0.02, "PBEsol": -0.02, "RPBE": -0.02, "optB86b-vdW": -0.02}, {"member": "K", "note": "A host atom's hop limits the path, and atoms can take wrong sites well under its top. Cycles with two host atoms on wrong sites weren't tried, so the barrier is an upper bound. Its own record lists a doubt.", "r²SCAN": 1.62, "PBEsol": 1.53, "RPBE": 1.57, "optB86b-vdW": 1.62}, {"member": "Ca", "note": "Its own record lists a doubt.", "r²SCAN": 1.79, "PBEsol": 1.71, "RPBE": 1.68, "optB86b-vdW": 1.75}, {"member": "Co", "r²SCAN": 0.28, "PBEsol": 0.32, "RPBE": 0.27, "optB86b-vdW": 0.3}, {"member": "Ni", "note": "A host atom's hop limits the path, and atoms can take wrong sites well under its top. Cycles with two host atoms on wrong sites weren't tried, so the barrier is an upper bound. Its own record lists a doubt.", "r²SCAN": 0.12, "PBEsol": 0.11, "RPBE": 0.08, "optB86b-vdW": 0.1}, {"member": "Cu", "note": "A host atom's hop limits the path, and atoms can take wrong sites well under its top. Cycles with two host atoms on wrong sites weren't tried, so the barrier is an upper bound. Its own record lists a doubt.", "r²SCAN": -0.03, "PBEsol": -0.04, "RPBE": -0.03, "optB86b-vdW": -0.03}, {"member": "Zn", "r²SCAN": -0.04, "PBEsol": -0.04, "RPBE": -0.04, "optB86b-vdW": -0.03}, {"member": "Ga", "r²SCAN": -0.03, "PBEsol": -0.03, "RPBE": -0.02, "optB86b-vdW": -0.02}, {"member": "Ge", "r²SCAN": 0.26, "PBEsol": 0.24, "RPBE": 0.24, "optB86b-vdW": 0.23}, {"member": "Rh", "note": "A host atom's hop limits the path, and atoms can take wrong sites well under its top. Cycles with two host atoms on wrong sites weren't tried, so the barrier is an upper bound. Its own record lists a doubt.", "r²SCAN": 0.32, "PBEsol": 0.31, "RPBE": 0.27, "optB86b-vdW": 0.29}, {"member": "Ag", "note": "A host atom's hop limits the path, and atoms can take wrong sites well under its top. Cycles with two host atoms on wrong sites weren't tried, so the barrier is an upper bound. Its own record lists a doubt.", "r²SCAN": 0.04, "PBEsol": 0.03, "RPBE": 0.04, "optB86b-vdW": 0.05}, {"member": "Cd", "note": "A host atom's hop limits the path, and atoms can take wrong sites well under its top. Cycles with two host atoms on wrong sites weren't tried, so the barrier is an upper bound. Its own record lists a doubt.", "r²SCAN": 0.13, "PBEsol": 0.14, "RPBE": 0.16, "optB86b-vdW": 0.13}, {"member": "In", "r²SCAN": 0.3, "PBEsol": 0.3, "RPBE": 0.3, "optB86b-vdW": 0.27}, {"member": "Sn", "r²SCAN": 0.62, "PBEsol": 0.6, "RPBE": 0.59, "optB86b-vdW": 0.58}, {"member": "Sb", "r²SCAN": 1.09, "PBEsol": 1.03, "RPBE": 1.02, "optB86b-vdW": 1.02}, {"member": "La", "note": "Its own record lists a doubt.", "r²SCAN": 2.26, "PBEsol": 2.07, "RPBE": 2.1, "optB86b-vdW": 2.16}, {"member": "Ir", "note": "A host atom's hop limits the path, and atoms can take wrong sites well under its top. Cycles with two host atoms on wrong sites weren't tried, so the barrier is an upper bound. Its own record lists a doubt.", "r²SCAN": 0.46, "PBEsol": 0.44, "RPBE": 0.4, "optB86b-vdW": 0.42}, {"member": "Pt", "note": "A host atom's hop limits the path, and atoms can take wrong sites well under its top. Cycles with two host atoms on wrong sites weren't tried, so the barrier is an upper bound. Its own record lists a doubt.", "r²SCAN": 0.31, "PBEsol": 0.28, "RPBE": 0.24, "optB86b-vdW": 0.26}, {"member": "Au", "r²SCAN": 0.14, "PBEsol": 0.1, "RPBE": 0.1, "optB86b-vdW": 0.1}, {"member": "Bi", "note": "A host atom's hop limits the path, and atoms can take wrong sites well under its top. Cycles with two host atoms on wrong sites weren't tried, so the barrier is an upper bound. Its own record lists a doubt.", "r²SCAN": 1.35, "PBEsol": 1.28, "RPBE": 1.26, "optB86b-vdW": 1.26}], "agreement": {"margin": 0.05, "all methods": {"on_each_member's_sign": {"agree": 16, "disagree": 0, "too_close_to_tell": 7}, "on_each_pair's_order": {"agree": 219, "disagree": 0, "too_close_to_tell": 34}}, "PBEsol against r²SCAN": {"on_each_member's_sign": {"agree": 16, "disagree": 0, "too_close_to_tell": 7}, "on_each_pair's_order": {"agree": 222, "disagree": 0, "too_close_to_tell": 31}, "mean_difference": -0.0274, "mean_absolute_difference_as_percent_of_the_mean_size": 6.6, "mean_absolute_difference_in_changes_between_members_as_percent_of_their_mean_size": 6.8}, "RPBE against r²SCAN": {"on_each_member's_sign": {"agree": 16, "disagree": 0, "too_close_to_tell": 7}, "on_each_pair's_order": {"agree": 221, "disagree": 0, "too_close_to_tell": 32}, "mean_difference": -0.033, "mean_absolute_difference_as_percent_of_the_mean_size": 7.6, "mean_absolute_difference_in_changes_between_members_as_percent_of_their_mean_size": 7.3}, "optB86b-vdW against r²SCAN": {"on_each_member's_sign": {"agree": 16, "disagree": 0, "too_close_to_tell": 7}, "on_each_pair's_order": {"agree": 221, "disagree": 0, "too_close_to_tell": 32}, "mean_difference": -0.023, "mean_absolute_difference_as_percent_of_the_mean_size": 5.7, "mean_absolute_difference_in_changes_between_members_as_percent_of_their_mean_size": 5.4}}}]}